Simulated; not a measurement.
{"fragment": "CH3CH(CH3)NH2", "formula": "C3H9N", "face": "NiSi(010)", "about": "Part of a network of reactions for the thermal atomic layer deposition of NiSi on itself. The slab was cut from the crystal at rev-vdW-DF2's lattice (a = 5.156, b = 3.364, c = 5.600 Å), and is 6.7 Å thick, with its lowest 40% of atoms held and Ni and Si outermost. In rev-vdW-DF2 its surface energy is 16% above that of the lowest face that was tried, (111), at chemical potentials midway between those of the film's equilibria with its two neighbouring solids. In rev-vdW-DF2's tests of this slab with Cl, CO and an adatom, a finer k-mesh than the energies' moved an energy of adsorption by up to 0.01 eV (0.9%), a wider cell (where the site was the same) by 0.05 eV (3.9%), and more held layers by 0.03 eV (2.3%), where the percentages are of those energies' mean size. Large adsorbates in the wide cell also shift the top atoms sideways, by up to 0.5 Å, which those tests don't cover. ", "method": "Plane-wave PAW DFT. rev-vdW-DF2 made the structures and vibrations, from starts that learned potentials proposed, and r²SCAN+rVV10, optB88-vdW and RPBE are single points on those structures. optB88-vdW is close kin to rev-vdW-DF2, so their agreement shows little, and RPBE has no dispersion, so it binds large fragments too weakly. A star marks what is adsorbed. Each fragment is alone in its cell on a clean face, where a film that grows is crowded and rough. Energies are electronic, with no zero-point energy unless they say so. The slab is Ni40Si40, with its lowest 32 atoms held, in a cell of 1.16 nm² by 25 Å, with a dipole correction. Its k-mesh is 2×2 shifted for structures and 3×3 shifted for energies, which are extrapolated from a Gaussian smearing of 0.2 eV. Each energy had a search for lower electronic states. rev-vdW-DF2's also tested for a magnet, and the other methods have spin only where it found one. Free molecules and solids were relaxed in rev-vdW-DF2 too, in cells and meshes of their own, and each method has one cutoff for them and the slab. Atoms count as bonded within 1.22 times the sum of their covalent radii plus 0.1 Å, and hollows of different stacking aren't told apart. Wavenumbers are with the slab held still, so by the reduced mass the stretch of a bond to one of its atoms is too low, by up to about half where that atom is much the lighter.", "search": "The learned potential PET-MAD relaxed 112 starts, which were made by docking it at random sites. It then tried 64 changes to the lowest. Another learned potential relaxed 144 more starts. DFT relaxed 5 of the proposed structures.", "known_errors": ["Against 9 binding energies of H, O and small molecules on Ru, Rh and Ir, derived from measurements, the mean absolute error was 0.33 eV (29% of the mean size) in rev-vdW-DF2, 0.49 (43%) in r²SCAN+rVV10, 0.33 (29%) in optB88-vdW and 0.29 (25%) in RPBE. In rev-vdW-DF2, all of them were too strong. RPBE's error is mostly that of NH₃ and two alkanes, which it binds too weakly or not at all. In rev-vdW-DF2, 7 differences between them of over 0.2 eV (0.61 on average) were 25% off, and 100% had the right sign. So rev-vdW-DF2 missed our pass mark (0.2 eV and 25%, with differences under 50% off and 85% right in sign). Trends between faces are barely tested. No measured case had a halogen, a precursor or a large ligand, or was on Mo or a compound.", "A random 75 early fragments were searched again, about three times as hard and from another seed. In rev-vdW-DF2 that found a state over 0.1 eV lower (3% of a mean formation energy) in 6 of them, by at most 0.8 eV. The larger ones among them had had about 50 to 65 starts on PET-MAD, where later ones have 112."], "adsorption_energy_eV": {"reaction": "CH3CH(CH3)NH2(g) → CH3CH(CH3)NH2*", "rev-vdW-DF2": -1.54, "r²SCAN+rVV10": -1.77, "optB88-vdW": -1.56, "RPBE": -0.67, "range": "1.10 eV, 79% of their mean size (0.23 eV without RPBE)", "signs": "agree"}, "formation_energy_eV": {"reaction": "3 CH4(g) + NH3(g) → CH3CH(CH3)NH2* + 3 H2(g)", "rev-vdW-DF2": 0.54, "r²SCAN+rVV10": 0.57, "optB88-vdW": 0.52, "RPBE": 1.9, "range": "1.38 eV, 156% of their mean size (0.05 eV without RPBE)", "signs": "agree"}, "desorption": {"about": "Whole, by detailed balance with an ideal gas, assuming that every collision sticks with no barrier, on 15 sites a nm². It may react sooner. The adsorbate's atoms vibrate harmonically on a rigid slab, with imaginary modes and those under 50 cm⁻¹ raised to that, which understates the entropy of what is loosely bound.", "°C": [200, 300, 400], "rev-vdW-DF2_zero_point_change_on_adsorbing_eV": 0.06, "free_energy_of_adsorption_at_10_Pa_eV": {"rev-vdW-DF2": [-0.22, 0.04, 0.29], "r²SCAN+rVV10": [-0.45, -0.19, 0.07], "optB88-vdW": [-0.24, 0.02, 0.28], "RPBE": [0.65, 0.91, 1.16]}, "log10_rate_constant_per_s": {"rev-vdW-DF2": [1.6, 4.3, 6.1], "r²SCAN+rVV10": [-0.8, 2.3, 4.4], "optB88-vdW": [1.5, 4.2, 6.0], "RPBE": [10.9, 12.0, 12.7], "range": [11.7, 9.7, 8.3], "range_without_RPBE": [2.4, 2.0, 1.7]}}, "in_rev-vdW-DF2": {"bonded": "N to 1 Si", "bonds_to_the_slab_Å": {"N11–Si(s)": [1.95]}, "own_bonds_Å": {"C1–C5": 1.52, "C5–C7": 1.52, "C5–N11": 1.51}, "bader_charge_e": -0.06, "bader_charges_e": {"C1": 0.01, "C5": 0.29, "C7": 0.02, "N11": -1.22}, "work_function_eV": {"clean": 5.01, "with_it": 3.97}, "largest_move_of_a_slab_atom_Å": 0.11, "wavenumbers_cm-1": "21 46 55 131 158 227 234 295 374 404 539 685 796 901 917 936 1033 1083 1143 1194 1206 1322 1339 1357 1376 1426 1432 1448 1451 1511 2883 2921 2939 2983 3003 3019 3023 3151 3255", "poses_and_their_eV_above_it_on_the_structures_mesh": [["N to 1 Si", 0.0], ["N to 1 Si", 0.02], ["N to 1 Si", 0.06]], "structure_Å": "C1 0.00 0.00 3.35; H2 0.60 0.52 4.11; H3 -0.43 -0.90 3.82; H4 0.67 -0.31 2.54; C5 -1.10 0.92 2.84; H6 -0.64 1.81 2.36; C7 -2.08 1.36 3.92; H8 -1.55 1.90 4.71; H9 -2.85 2.03 3.50; H10 -2.58 0.49 4.37; N11 -1.84 0.22 1.73; H12 -2.00 -0.78 1.96; H13 -2.79 0.63 1.61; Si(s) -1.03 0.35 -0.04"}, "run_times": ["a search for a fragment's poses with the learned potential PET-MAD (93 atoms): 954 s on 16 vCPUs (Intel Xeon).", "relaxations with a learned potential, and not DFT (93 atoms): 35 s on one shared H100.", "rev-vdW-DF2 relaxation of a slab, 6 runs (80 to 93 atoms): 40 to 572 s each on 16 vCPUs (AMD EPYC, Intel Xeon).", "rev-vdW-DF2 single point on a slab, with a search for lower electronic states, 3 runs (80 to 93 atoms): 38 to 545 s each on 16 vCPUs (AMD EPYC, Intel Xeon).", "r²SCAN+rVV10 single point on a slab, with a search for lower electronic states, 2 runs (80 to 93 atoms): 124 to 477 s each on 16 vCPUs (AMD EPYC, Intel Xeon).", "optB88-vdW single point on a slab, with a search for lower electronic states, 2 runs (80 to 93 atoms): 35 to 57 s each on 16 vCPUs (AMD EPYC).", "RPBE single point on a slab, with a search for lower electronic states, 2 runs (80 to 93 atoms): 28 to 76 s each on 16 vCPUs (AMD EPYC, Intel Xeon).", "rev-vdW-DF2 force constants of an adsorbate by finite differences in the DFT code, 3 runs (93 atoms): 347 to 843 s each on 16 vCPUs (AMD EPYC, Intel Xeon)."]}